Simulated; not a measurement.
{"formula": "ScP2S6", "space_group": "R3", "property": "electric field gradients and quadrupole couplings", "method": {"name": "r²SCAN+rVV10", "program": "dft", "known_error": "In our tests on 74 crystals, 83 quadrupole couplings of various elements lay typically 10% from the measured ones, and within 25% four times in five, though small ones can be far off."}, "notes": ["The gradients are for atoms at rest. Vzz is the tensor's principal value of largest size. A coupling is the size of eQVzz/h, for the isotope's tabulated quadrupole moment Q (Stone, IAEA, INDC(NDS)-0833, 2021). A site's number counts its element's sites in the structure's order."], "structure": {"cell": {"a": 6.071, "c": 19.154}, "sites": [["Sc", "3a", 0, 0, 0], ["P", "3a", 0, 0, 0.2731], ["P", "3a", 0, 0, 0.393], ["S", "9b", 0.0184, 0.3389, 0.0857], ["S", "9b", 0.0214, 0.6844, 0.9134]], "relaxed_in": "r²SCAN+rVV10", "starting_structure": "a calculated one from the Alexandria database"}, "values": {"sites": {"Sc": {"Vzz_1e21_V_per_m2": -1.46, "asymmetry": 0.0, "Vzz_axis": "along c", "isotope": "45Sc", "quadrupole_coupling_size_MHz": 7.79, "highest_NQR_line_MHz": 1.67}, "P1": {"Vzz_1e21_V_per_m2": 1.31, "asymmetry": 0.0}, "P2": {"Vzz_1e21_V_per_m2": 1.3, "asymmetry": 0.0}, "S1": {"Vzz_1e21_V_per_m2": 16.7, "asymmetry": 0.22, "isotope": "33S", "quadrupole_coupling_size_MHz": 28.0, "highest_NQR_line_MHz": 14.1}, "S2": {"Vzz_1e21_V_per_m2": 16.6, "asymmetry": 0.25, "isotope": "33S", "quadrupole_coupling_size_MHz": 27.9, "highest_NQR_line_MHz": 14.1}}}, "ground_state": {"method": "r²SCAN+rVV10", "program": "dft", "energy_above_hull_meV_per_atom": 96, "magnetic_order": "none"}, "notes_on_the_results": {"notes": ["At P1, P2, S1 and S2, a coarser mesh of k-points may change the gradient by up to a quarter, or by 0.04 × 10²¹ V/m² where it is small."]}, "run_times": {"this_property": ["r²SCAN+rVV10 single point with electric field gradients, 2 runs (9 atoms): 20 s (11×11×11 k-mesh) and 26 s (1,960 k-points) on 16 vCPUs (AMD EPYC)."]}}